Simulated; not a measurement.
{"formula": "Zr2TiInN", "space_group": "P4/mmm", "property": "magnetic ground state among collinear orders", "method": {"name": "r²SCAN", "program": "dft", "known_error": "On metals with no moment on V to Ni or in an f shell in our tests, it told rightly whether a magnet has a net moment or is an antiferromagnet in 4 of 7, gave moments to 7 of 18 that have no magnetic order, and made weak magnets' moments several times too large. Its competing phases and elements may have used any of our builds. Put on one zero, their energies agreed within 0.13 meV per atom in nine of ten, but about one magnetic run in fifty ended in another state."}, "notes": ["The moments are spins alone, and a site's is that within a sphere whose radius is about 0.4 of its atom's shortest bond.", "r²SCAN can give a metal moments that are too large, or that the real one lacks, and can choose the wrong order."], "caution": "Some of these results are doubtful; see the notes after them.", "values": {"magnetic_order": "antiferromagnetic", "kind_of_order_is_decided_in_this_method": true, "net_moment_μB_per_formula_unit": 0.0, "site_moments_μB": {"Ti": [0.48, -0.48]}, "list_of_orders": [{"order": "the ground state's order (spins opposed in all of the Ti–Ti pairs at 4.07 Å and none at 4.59 Å)", "energy_meV_per_magnetic_atom": -52}, {"order": "spins opposed in all of the Ti–Ti pairs at 4.07 Å and half at 4.59 Å", "energy_meV_per_magnetic_atom": -30}, {"order": "spins opposed in all of the Ti–Ti pairs at 4.07 Å and all at 4.59 Å (0.3 μB on Ti)", "energy_meV_per_magnetic_atom": -9.1}, {"order": "spins opposed in none of the Ti–Ti pairs at 4.07 Å and all at 4.59 Å", "energy_meV_per_magnetic_atom": -2.2}, {"order": "parallel spins (0.4 μB on Ti)", "energy_meV_per_magnetic_atom": 0}]}, "structure": {"cell": {"a": 4.586, "c": 4.084}, "sites": [["Zr", "2e", 0, 0.5, 0.5], ["Ti", "1a", 0, 0, 0], ["In", "1c", 0.5, 0.5, 0], ["N", "1b", 0, 0, 0.5]], "relaxed_in": "r²SCAN", "starting_structure": "a calculated one from the Alexandria database"}, "ground_state": {"method": "r²SCAN", "program": "dft", "energy_above_hull_meV_per_atom": 37}, "notes_on_the_results": {"notes": ["By their coarse meshes of k-points, the list's energies can be several meV off.", "Spins are opposed in all of the Ti–Ti pairs at 4.08 Å and in none at 4.59 Å. The spins form alternating (001) layers, 4.1 Å apart. The pairs that N bridges at over 140° are Ti–N–Ti at 4.08 Å (180°), all opposed.", "This is the lowest state found from seven collinear starts. The list's distances and energies, per Ti, are from rougher runs with fewer k-points, on the structure relaxed from parallel spins. With the two compared states relaxed and with the full k-points, this state lies 52 meV per Ti below parallel spins. The list leaves out further states, from +7.9 up."]}}